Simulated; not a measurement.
{"formula": "C15H16N4O4", "space_group": "C222_1", "property": "refractive index and optical absorption", "method": {"name": "r²SCAN+rVV10 by independent particles, moved to HSE06's gap, without excitons, local fields, phonons or spin–orbit coupling", "program": "dft", "known_error": "In our tests on three crystals of molecules or rare-gas atoms the refractive index was 6 to 9% too high, partly because their relaxed cells are denser than the measured ones."}, "notes": ["Local fields, which are strong in a molecule or a molecular ion, would lower the index most along its bonds, and can halve the birefringence, though they hardly changed a carbonate's.", "The onsets rest on HSE06's gap, which is too narrow in such crystals, and leave out excitons, which lower a real edge and so take back much of that error, or reverse it. In our two tests, that gap lay 0.3 and 0.4 eV above the measured edge of absorption.", "Coordinates of k are in the reciprocal axes of the conventional cell.", "The remaining notes are on the crystal's structure and ground state.", "In a crystal of molecules, the gap in r²SCAN+rVV10 was typically 35 to 45% narrower than by G₀W₀ in our tests."], "structure": {"cell": {"a": 4.522, "b": 11.986, "c": 26.071}, "sites": [["C", "4b", 0, 0.1797, 0.25], ["C", "8c", -0.0186, 0.245, 0.8436], ["C", "8c", 0.0785, 0.2413, 0.4485], ["C", "8c", 0.103, 0.1264, 0.456], ["C", "8c", 0.0603, 0.0527, 0.0736], ["C", "8c", 0.112, 0.2814, 0.0887], ["C", "8c", 0.2202, 0.2912, 0.6193], ["C", "8c", 0.2509, 0.4074, 0.6117], ["H", "8c", 0.0225, 0.4409, 0.8352], ["H", "8c", 0.0035, 0.1541, 0.842], ["H", "8c", 0.045, 0.0368, 0.9321], ["H", "8c", 0.2076, 0.298, 0.4718], ["H", "8c", 0.1449, 0.3277, 0.2817], ["H", "8c", 0.1729, 0.5032, 0.2471], ["H", "8c", 0.2524, 0.0948, 0.4851], ["H", "8c", 0.1297, 0.3703, 0.0955], ["O", "4b", 0, 0.0763, 0.25], ["O", "4b", 0, 0.4542, 0.25], ["O", "8c", 0.1022, 0.4822, 0.6401], ["N", "8c", 0.1354, 0.3086, 0.8137], ["N", "8c", 0.1755, 0.2426, 0.2811]], "relaxed_in": "r²SCAN+rVV10", "starting_structure": "a measured one from the Crystallography Open Database"}, "values": {"refractive_index_at_long_wavelengths": 1.9, "electronic_permittivity": 3.61, "refractive_index_at_589_nm": 2.03, "refractive_index_at_589_nm_by_polarisation": {"along a": 2.07, "along b": 1.9, "along c": 2.12}, "birefringence_at_long_wavelengths": 0.109, "birefringence_at_589_nm": 0.218, "abbe_number": 7.3, "onset_of_direct_absorption_at_1_per_μm_eV": 3.38, "onset_above_band_gap_eV": 0.14, "onset_of_direct_absorption_at_10_per_μm_eV": 3.38, "direct_absorption_at_589_nm_per_μm": 0, "efficiency_of_an_ideal_solar_cell_0.5_μm_thick_by_direct_absorption_percent": 1.8}, "ground_state": {"method": "r²SCAN+rVV10", "program": "dft", "energy_above_hull_meV_per_atom": 229, "magnetic_order": "none"}, "notes_on_the_results": {"notes": ["Every transition is moved up by 0.75 eV, which makes the least direct gap 3.38 eV, as in HSE06. The band gap in HSE06 is 3.24 eV, and without phonons nothing is absorbed between the two.", "The transition across r²SCAN+rVV10's least direct gap, at a point near k = (0.55, 0.04, 0), is allowed: its Kane energy 2|p|²/m is 2.23 eV, as a mean over polarisations (4.4 along a, 0.00 along b and 2.2 along c). Several states lie at each end, and the Kane energy is summed over those at one end.", "Some polarisation reaches 1 per μm at 3.38 eV, and at 3.62 eV all of them do, a spread of 0.24 eV. By axis, it is first reached at 3.38 eV along a, 3.62 eV along b and 3.38 eV along c.", "Up to 10 eV, the mean ε₂, smoothed by 0.1 eV, has 5 peaks, of which the lowest in energy and the most prominent are 8.8 at 3.5 eV, 3.3 at 4.2 eV, 2.8 at 5.0 eV and 2.6 at 6.0 eV.", "The remaining notes are on the crystal's structure and ground state.", "Its volume ends 7% smaller than in the measured structure from which it began. The calculation leaves out thermal and zero-point expansion."]}, "run_times": {"this_property": ["HSE06 single point with band energies (78 atoms, 25 k-points, bands at 7 k-points): 1.8 min on 32 vCPUs (Intel Xeon).", "r²SCAN+rVV10 single point with independent-particle optics (78 atoms, 24 k-points, 12-point k-mesh for the optics, 298 bands, k·p interpolation between the k-points): 73 s on 16 vCPUs (Intel Xeon).", "r²SCAN+rVV10 single point with independent-particle optics (78 atoms, 24 k-points, 1 k-point for the optics, 106 empty bands): 63 s on 16 vCPUs (Intel Xeon).", "Together these used 94 vCPU-minutes."]}}